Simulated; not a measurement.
{"formula": "Sc2MgN", "space_group": "P6_3/mmc", "property": "magnetic moments under pressure", "method": {"name": "r²SCAN, from cells of slightly less and more volume with the shape and atoms relaxed, at 0 K", "program": "dft", "known_error": "In our tests of r²SCAN on three strongly magnetic metals, the net moment's fall with pressure was within 12% of the measured one in two of them, but three times too small in YFe₂, and in 29 crystals whose d ln m/d ln V was 1 or more, another meta-GGA found no magnetic order in half, and typically differed by a factor of two in the rest."}, "caution": "The crystal's structure or ground state is in some doubt; see the notes after the results.", "values": {"log_moment_slope_with_log_volume": 0.16, "hydrostatic_bulk_modulus_GPa": 78.3}, "structure": {"cell": {"a": 3.217, "c": 15.913}, "sites": [["Sc", "4f", "1/3", "2/3", 0.5759], ["Mg", "2c", "1/3", "2/3", 0.25], ["N", "2a", 0, 0, 0]], "relaxed_in": "r²SCAN", "starting_structure": "a calculated one, made by putting other elements into a structure from the Materials Project or the Crystallography Open Database and relaxing it with the learned potential PET-OMat"}, "ground_state": {"method": "r²SCAN", "program": "dft", "energy_above_hull_meV_per_atom": 48, "magnetic_order": "antiferromagnetic"}, "notes_on_the_results": {"notes": ["With 2% less and more volume (steps of 0.02 in ln V), and the shape and atoms relaxed, in the same magnetic order, the pressure changes by +1.63 and −1.50 GPa, which is a bulk modulus of 78.3 GPa. Each 1% of volume changes a by 0.29% and c by 0.42%.", "The integral of the spin density's size, which is 0.32 μB per atom, changes by −0.30% when squeezed and by +0.34% when stretched, so d ln m/d ln V is 0.16.", "The remaining notes are on the crystal's structure and ground state.", "DFT often gives a metal weak moments that the real one lacks, so this one's may not be real."]}, "run_times": {"this_property": ["r²SCAN relaxation in a fixed cell, 5 runs (8 atoms, 900 k-points, spin-polarised): from 17 s (1 step) to 35 s (3 steps) on 16 vCPUs (AMD EPYC), summing to 2.1 min."]}}